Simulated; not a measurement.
{"material": "YAu on AlN(0001)", "family": "contacts to nitride semiconductors", "design": {"semiconductor": "AlN", "face": "(0001)", "contact": "YAu"}, "name": "YAu on AlN(0001)", "semiconductor": "AlN", "semiconductor_face": "(0001)", "contact": "YAu", "contact_structure": "relaxed from COD 1510318", "contact_space_group": "Pm-3m", "spin": "none, so any magnetic order is left out", "terminating_element": null, "segregated_element": null, "method": "Periodic cells of alternating semiconductor and contact, each with two interfaces and its own orientation of the contact, which takes the strain. The learned potential PET-MAD chose each cell's endings and arrangement. Our DFT code then relaxed all but the semiconductor's middle in r²SCAN (PAW, 480 eV). A barrier joins r²SCAN's Fermi level to the bulk's HSE06 band edges through the electrostatic potential in that middle, with spin–orbit coupling in the valence edge. It is the named face's, and the interface energy is the mean of that face's and the opposite one's. The interface energy is against the bulk semiconductor and the strained contact, whose strain energy is the learned potential's, at the chemical potentials given, which are in the middle of any range that is left free, and against the pure element for any added atoms. That with no reservoir has each cell at the potentials that favour it least, of those that the two crystals allow. A relaxation has settled once its forces are under 0.12 eV/Å and the next step promises under 0.03 eV, or once they are under 0.35 eV/Å and two steps have gained under 0.03 eV.", "check_against_measurements": {"summary": "This method failed its comparison with measurements on such contacts. Against published electron barriers of 13 contacts on GaN and AlN, it was 1.16 eV off (root mean square), though studies of n-type and p-type layers differ by more than that among themselves. Within one study, the difference between two contacts was 1.00 eV off, which is worse than the 0.42 eV of predicting none. AlGaN₂, BN, most compounds and interface energies are unchecked. That comparison came before the search was made to favour stoichiometric faces, and a rerun of most of its cases was still worse than predicting none. The calculated gaps of GaN and AlN are 3.15 and 5.61 eV, against a measured 3.43 (Liu et al., MRS Proceedings) and 6.02 (Physical Review B 82, 075208, 2010). So these values are this method's, and aren't known to be a real contact's.", "properties": {}}, "notes": ["on this polar face the barrier is rough, as the potential's slope in the semiconductor's middle is followed in a straight line to the face", "every interface is clean and at 0 K; the search lets the outer 3 to 4 Å of each crystal mix, which for a reactive metal can take up most or all of the contact, as that may be only 11 Å thick", "the search is short and can miss the lowest arrangement, and the barriers have no image lowering or band bending", "the k-mesh is shifted to leave out the zone's centre, so states at a band's very edge aren't sampled; a negative barrier means that the Fermi level lies in the band, and its size is rough", "VASP supplied the band edges' small steps from the k-mesh to the true extrema, and the spin–orbit shift", "in choosing the cells, any more or less N than a stoichiometric face has was priced at whichever end of the semiconductor's range of chemical potentials favours it least", "the search could add or remove outer atoms, so the element that meets the contact needn't be the one that usually ends this face"], "electron_barrier_eV": 2.74, "hole_barrier_eV": 2.87, "hse06_band_gap_eV": 5.61, "interface_energy_J_per_m2": 1.09, "interface_energy_with_no_reservoir_J_per_m2": 1.22, "values_are": "means over the cells", "cells_without_a_result": 0, "barrier_standard_error_eV": 0.19, "barrier_standard_error_is": "from the 0.27 eV by which such a contact's cells usually scatter", "chemical_potentials_against_the_elements_eV": {"Al": -1.63, "N": -1.63, "Y": -0.94, "Au": -0.94}, "cells": [{"contact_face": "(100)", "contact_strains_percent": [6.1, 2.1], "area_angstrom2": 41.8, "formula": "Al45Au12N45Y12", "electron_barrier_eV": 2.72, "hole_barrier_eV": 2.88, "interface_energy_J_per_m2": 1.14, "rough_electron_barrier_at_the_opposite_face_eV": 2.03, "k_mesh": [6, 4, 1], "largest_force_eV_per_angstrom": 0.091, "relaxation_settled": true, "thickest_mixed_layer_angstrom": 0.0, "contact_atoms": 24, "contact_atoms_over_3.6_angstrom_from_the_semiconductors": 18, "structure_from_the_learned_potential": {"lattice_angstrom": [[0.0, 5.38, 0.0], [-7.765, -2.69, 0.0], [-0.966, -0.65, 36.539]], "species": ["Au", "Au", "Au", "Y", "Y", "Y", "N", "N", "N", "N", "N", "Al", "Al", "Al", "Al", "Al", "N", "N", "N", "N", "N", "Al", "Al", "Al", "Al", "Al", "N", "N", "N", "N", "N", "Al", "Al", "Al", "Al", "Al", "N", "N", "N", "N", "N", "Al", "Al", "Al", "Al", "Al", "N", "N", "N", "N", "N", "Al", "Al", "Al", "Al", "Al", "N", "N", "N", "N", "N", "Al", "Al", "Al", "Al", "Al", "N", "N", "N", "N", "N", "Al", "Al", "Al", "Al", "Al", "N", "N", "N", "N", "N", "Al", "Al", "Al", "Al", "Al", "N", "N", "N", "N", "N", "Al", "Al", "Al", "Al", "Al", "Au", "Au", "Au", "Y", "Y", "Y", "Au", "Au", "Au", "Y", "Y", "Y", "Au", "Au", "Au", "Y", "Y", "Y"], "cartesian_positions_angstrom": [[-2.629, 1.123, -14.005], [-5.281, -1.561, -13.995], [-0.058, 3.934, -13.981], [-0.087, 1.176, -12.292], [-5.116, 1.027, -12.179], [-2.78, 3.698, -12.146], [-4.628, 2.606, -10.419], [-3.134, -0.094, -10.407], [-1.542, 2.702, -10.373], [-6.229, 0.031, -10.353], [-7.764, -2.583, -10.251], [-3.074, 1.716, -9.718], [-4.7, -0.964, -9.713], [-1.513, 4.511, -9.653], [-6.247, 1.836, -9.641], [-7.763, -0.802, -9.565], [-3.098, 1.776, -7.828], [-4.667, -0.915, -7.825], [-1.552, 4.483, -7.787], [-6.211, 1.798, -7.78], [-0.0, 1.819, -7.727], [-3.116, -0.009, -7.182], [-4.648, 2.681, -7.177], [-1.571, 2.693, -7.15], [-0.002, 0.006, -7.15], [-6.195, 0.004, -7.148], [-6.203, 0.0, -5.276], [-3.11, -0.002, -5.299], [-4.654, 2.688, -5.296], [-0.001, -0.002, -5.277], [-1.563, 2.69, -5.277], [-0.001, 1.796, -4.67], [-4.655, -0.9, -4.667], [-6.208, 1.795, -4.667], [-1.557, 4.484, -4.667], [-3.109, 1.788, -4.667], [0.0, 1.793, -2.781], [-4.659, -0.897, -2.781], [-6.212, 1.793, -2.781], [-1.553, 4.483, -2.781], [-3.106, 1.793, -2.781], [-6.212, 0.0, -2.193], [-3.106, 0.0, -2.193], [-4.659, 2.69, -2.193], [0.0, 0.0, -2.193], [-1.553, 2.69, -2.193], [-6.212, 0.0, -0.294], [-3.106, 0.0, -0.294], [-4.659, 2.69, -0.294], [0.0, 0.0, -0.294], [-1.553, 2.69, -0.294], [0.0, 1.793, 0.294], [-4.659, -0.897, 0.294], [-6.212, 1.793, 0.294], [-1.553, 4.483, 0.294], [-3.106, 1.793, 0.294], [0.0, 1.793, 2.193], [-4.659, -0.897, 2.193], [-6.212, 1.793, 2.193], [-1.553, 4.483, 2.193], [-3.106, 1.793, 2.193], [-6.212, 0.0, 2.781], [-3.106, 0.0, 2.781], [-4.659, 2.69, 2.781], [0.0, 0.0, 2.781], [-1.553, 2.69, 2.781], [-6.212, 0.004, 4.689], [-3.106, -0.002, 4.691], [-4.661, 2.69, 4.692], [0.002, 0.0, 4.692], [-1.552, 2.688, 4.692], [0.004, 1.794, 5.261], [-4.664, -0.895, 5.261], [-6.212, 1.794, 5.269], [-1.551, 4.482, 5.258], [-3.108, 1.792, 5.257], [-3.109, 1.79, 7.173], [-1.549, 4.479, 7.174], [-4.667, -0.893, 7.176], [-7.755, -0.892, 7.176], [-6.212, 1.799, 7.194], [-3.108, -0.01, 7.72], [-1.55, 2.68, 7.721], [-4.654, 2.7, 7.738], [-0.004, 0.01, 7.738], [-6.211, 0.007, 7.759], [-3.099, -0.037, 9.639], [-1.562, 2.653, 9.64], [-4.637, 2.71, 9.671], [-0.022, 0.02, 9.672], [-6.212, 0.037, 9.706], [-1.555, 4.445, 10.223], [-3.108, 1.754, 10.226], [-6.212, 1.849, 10.244], [-7.756, -0.876, 10.322], [-4.671, -0.877, 10.323], [-6.209, 3.213, 12.522], [-3.671, 0.518, 12.528], [-0.997, 3.213, 12.527], [-1.042, 0.487, 13.859], [-3.617, 3.174, 13.873], [-6.215, 0.523, 13.882], [-1.047, 3.17, 15.703], [-6.212, 3.202, 15.689], [-3.621, 0.475, 15.7], [-1.035, 0.488, 17.361], [-6.213, 0.492, 17.392], [-3.628, 3.173, 17.392], [-1.041, 3.191, 19.144], [-6.203, 3.178, 19.157], [-3.636, 0.481, 19.16], [-1.032, 0.51, 20.806], [-6.22, 0.491, 20.871], [-3.613, 3.178, 20.886]]}, "structure_relaxed_in_r2scan": {"lattice_angstrom": [[0.0, 5.38, 0.0], [-7.765, -2.69, 0.0], [-0.967, -0.662, 36.497]], "species": ["Au", "Au", "Au", "Y", "Y", "Y", "N", "N", "N", "N", "N", "Al", "Al", "Al", "Al", "Al", "N", "N", "N", "N", "N", "Al", "Al", "Al", "Al", "Al", "N", "N", "N", "N", "N", "Al", "Al", "Al", "Al", "Al", "N", "N", "N", "N", "N", "Al", "Al", "Al", "Al", "Al", "N", "N", "N", "N", "N", "Al", "Al", "Al", "Al", "Al", "N", "N", "N", "N", "N", "Al", "Al", "Al", "Al", "Al", "N", "N", "N", "N", "N", "Al", "Al", "Al", "Al", "Al", "N", "N", "N", "N", "N", "Al", "Al", "Al", "Al", "Al", "N", "N", "N", "N", "N", "Al", "Al", "Al", "Al", "Al", "Au", "Au", "Au", "Y", "Y", "Y", "Au", "Au", "Au", "Y", "Y", "Y", "Au", "Au", "Au", "Y", "Y", "Y"], "cartesian_positions_angstrom": [[-2.636, 1.13, -13.982], [-5.276, -1.552, -13.966], [-0.061, 3.952, -13.935], [-0.088, 1.176, -12.292], [-5.15, 1.058, -12.205], [-2.752, 3.735, -12.182], [-4.633, 2.609, -10.352], [-3.13, -0.091, -10.344], [-1.544, 2.702, -10.325], [-6.224, 0.032, -10.299], [-7.763, -2.585, -10.205], [-3.078, 1.72, -9.723], [-4.694, -0.959, -9.714], [-1.514, 4.509, -9.654], [-6.246, 1.834, -9.638], [-7.762, -0.804, -9.568], [-3.098, 1.774, -7.797], [-4.668, -0.915, -7.791], [-1.551, 4.483, -7.76], [-6.211, 1.798, -7.75], [-0.001, 1.819, -7.706], [-3.115, -0.011, -7.192], [-4.646, 2.681, -7.187], [-1.571, 2.693, -7.161], [-0.001, 0.007, -7.164], [-6.196, 0.005, -7.16], [-6.205, 0.001, -5.266], [-3.109, -0.001, -5.285], [-4.654, 2.688, -5.282], [-0.001, -0.001, -5.268], [-1.56, 2.691, -5.267], [-0.0, 1.795, -4.681], [-4.656, -0.9, -4.678], [-6.209, 1.795, -4.679], [-1.556, 4.484, -4.679], [-3.108, 1.789, -4.678], [0.0, 1.793, -2.781], [-4.659, -0.897, -2.781], [-6.212, 1.793, -2.781], [-1.553, 4.483, -2.781], [-3.106, 1.793, -2.781], [-6.212, 0.0, -2.193], [-3.106, 0.0, -2.193], [-4.659, 2.69, -2.193], [0.0, 0.0, -2.193], [-1.553, 2.69, -2.193], [-6.212, 0.0, -0.294], [-3.106, 0.0, -0.294], [-4.659, 2.69, -0.294], [0.0, 0.0, -0.294], [-1.553, 2.69, -0.294], [0.0, 1.793, 0.294], [-4.659, -0.897, 0.294], [-6.212, 1.793, 0.294], [-1.553, 4.483, 0.294], [-3.106, 1.793, 0.294], [0.0, 1.793, 2.193], [-4.659, -0.897, 2.193], [-6.212, 1.793, 2.193], [-1.553, 4.483, 2.193], [-3.106, 1.793, 2.193], [-6.212, 0.0, 2.781], [-3.106, 0.0, 2.781], [-4.659, 2.69, 2.781], [0.0, 0.0, 2.781], [-1.553, 2.69, 2.781], [-6.212, 0.004, 4.678], [-3.107, -0.002, 4.679], [-4.662, 2.69, 4.68], [0.002, 0.0, 4.68], [-1.552, 2.687, 4.679], [0.005, 1.794, 5.274], [-4.664, -0.896, 5.272], [-6.212, 1.793, 5.282], [-1.55, 4.482, 5.268], [-3.108, 1.792, 5.267], [-3.11, 1.788, 7.164], [-1.548, 4.477, 7.165], [-4.671, -0.894, 7.17], [-7.755, -0.896, 7.172], [-6.212, 1.798, 7.188], [-3.108, -0.012, 7.744], [-1.551, 2.677, 7.748], [-4.654, 2.698, 7.77], [-0.006, 0.006, 7.775], [-6.213, 0.007, 7.794], [-3.1, -0.039, 9.634], [-1.561, 2.648, 9.64], [-4.638, 2.702, 9.676], [-0.022, 0.007, 9.682], [-6.213, 0.031, 9.714], [-1.558, 4.441, 10.257], [-3.108, 1.751, 10.25], [-6.209, 1.842, 10.297], [-7.757, -0.888, 10.352], [-4.667, -0.884, 10.338], [-6.215, 3.248, 12.53], [-3.674, 0.528, 12.528], [-0.994, 3.225, 12.534], [-1.046, 0.503, 13.811], [-3.619, 3.19, 13.823], [-6.214, 0.544, 13.858], [-1.048, 3.164, 15.687], [-6.205, 3.228, 15.655], [-3.62, 0.461, 15.668], [-1.032, 0.491, 17.336], [-6.21, 0.492, 17.375], [-3.629, 3.172, 17.358], [-1.04, 3.206, 19.122], [-6.202, 3.178, 19.129], [-3.631, 0.478, 19.131], [-1.034, 0.52, 20.776], [-6.217, 0.499, 20.834], [-3.617, 3.182, 20.838]]}}, {"contact_face": "(111)", "contact_strains_percent": [-6.4, -6.4], "area_angstrom2": 58.5, "formula": "Al63Au18N63Y16", "electron_barrier_eV": 2.75, "hole_barrier_eV": 2.85, "interface_energy_J_per_m2": 1.04, "rough_electron_barrier_at_the_opposite_face_eV": 2.0, "k_mesh": [4, 4, 1], "largest_force_eV_per_angstrom": 0.117, "relaxation_settled": true, "thickest_mixed_layer_angstrom": 0.0, "contact_atoms": 34, "contact_atoms_over_3.6_angstrom_from_the_semiconductors": 23, "structure_from_the_learned_potential": {"lattice_angstrom": [[-1.553, 8.069, 0.0], [-6.212, -5.38, 0.0], [0.002, 3.589, 36.329]], "species": ["Au", "Au", "Au", "Au", "Au", "Y", "Y", "Y", "Y", "N", "N", "N", "N", "N", "N", "N", "Al", "Al", "Al", "Al", "Al", "Al", "Al", "N", "N", "N", "N", "N", "N", "N", "Al", "Al", "Al", "Al", "Al", "Al", "Al", "N", "N", "N", "N", "N", "N", "N", "Al", "Al", "Al", "Al", "Al", "Al", "Al", "N", "N", "N", "N", "N", "N", "N", "Al", "Al", "Al", "Al", "Al", "Al", "Al", "N", "N", "N", "N", "N", "N", "N", "Al", "Al", "Al", "Al", "Al", "Al", "Al", "N", "N", "N", "N", "N", "N", "N", "Al", "Al", "Al", "Al", "Al", "Al", "Al", "N", "N", "N", "N", "N", "N", "N", "Al", "Al", "Al", "Al", "Al", "Al", "Al", "N", "N", "N", "N", "N", "N", "N", "Al", "Al", "Al", "Al", "Al", "Al", "Al", "N", "N", "N", "N", "N", "N", "N", "Al", "Al", "Al", "Al", "Al", "Al", "Al", "Au", "Au", "Au", "Au", "Y", "Y", "Y", "Au", "Au", "Au", "Y", "Y", "Y", "Au", "Au", "Au", "Y", "Y", "Y", "Au", "Au", "Au", "Y", "Y", "Y"], "cartesian_positions_angstrom": [[-3.101, -0.007, -14.259], [-6.204, 3.59, -13.88], [-5.463, -1.656, -14.056], [-3.353, 2.868, -14.054], [-2.031, 6.852, -14.056], [-1.545, 4.479, -12.414], [-4.902, 1.283, -12.111], [-3.316, -2.193, -12.109], [-1.113, 0.905, -12.103], [-3.104, -0.002, -10.512], [-3.116, 5.317, -10.402], [-6.262, 0.035, -10.404], [-1.498, 2.708, -10.403], [-4.691, 2.597, -10.26], [-0.063, 0.068, -10.258], [-4.566, -2.673, -10.258], [-4.692, -0.868, -9.702], [-3.065, 1.804, -9.7], [-1.562, -0.943, -9.698], [-6.137, -3.516, -9.629], [-4.635, 4.38, -9.628], [-6.313, 1.817, -9.628], [-1.555, 4.479, -9.62], [-4.664, -0.873, -7.817], [-3.082, 1.784, -7.816], [-1.572, -0.915, -7.814], [-4.644, 4.462, -7.762], [-6.203, -3.565, -7.762], [-6.237, 1.788, -7.762], [-1.553, 4.482, -7.769], [-3.107, -0.001, -7.179], [-4.642, -2.678, -7.171], [-0.02, 0.007, -7.171], [-4.657, 2.667, -7.171], [-1.55, 2.684, -7.151], [-3.112, 5.377, -7.151], [-6.21, 0.004, -7.151], [-4.654, -2.685, -5.288], [-6.211, -0.004, -5.278], [-3.106, -0.001, -5.296], [-4.657, 2.681, -5.287], [-0.008, 0.0, -5.287], [-1.556, 2.689, -5.278], [-3.104, 5.381, -5.277], [-6.21, -3.585, -4.673], [-1.553, 4.482, -4.665], [-4.656, -0.897, -4.668], [-6.215, 1.793, -4.673], [-1.555, -0.895, -4.668], [-3.107, 1.79, -4.668], [-4.659, 4.479, -4.673], [-6.212, -3.586, -2.781], [-1.553, 4.483, -2.781], [-4.659, -0.897, -2.781], [-6.212, 1.793, -2.781], [-1.553, -0.897, -2.781], [-3.106, 1.793, -2.781], [-4.659, 4.483, -2.781], [-4.659, -2.69, -2.193], [-6.212, 0.0, -2.193], [-3.106, 0.0, -2.193], [-4.659, 2.69, -2.193], [0.0, 0.0, -2.193], [-1.553, 2.69, -2.193], [-3.106, 5.38, -2.193], [-4.659, -2.69, -0.294], [-6.212, 0.0, -0.294], [-3.106, 0.0, -0.294], [-4.659, 2.69, -0.294], [0.0, 0.0, -0.294], [-1.553, 2.69, -0.294], [-3.106, 5.38, -0.294], [-6.212, -3.586, 0.294], [-1.553, 4.483, 0.294], [-4.659, -0.897, 0.294], [-6.212, 1.793, 0.294], [-1.553, -0.897, 0.294], [-3.106, 1.793, 0.294], [-4.659, 4.483, 0.294], [-6.212, -3.586, 2.193], [-1.553, 4.483, 2.193], [-4.659, -0.897, 2.193], [-6.212, 1.793, 2.193], [-1.553, -0.897, 2.193], [-3.106, 1.793, 2.193], [-4.659, 4.483, 2.193], [-4.659, -2.69, 2.781], [-6.212, 0.0, 2.781], [-3.106, 0.0, 2.781], [-4.659, 2.69, 2.781], [0.0, 0.0, 2.781], [-1.553, 2.69, 2.781], [-3.106, 5.38, 2.781], [-4.662, -2.685, 4.688], [-6.207, 0.0, 4.688], [-3.109, -0.004, 4.688], [-4.665, 2.69, 4.692], [0.0, -0.0, 4.687], [-1.549, 2.685, 4.692], [-3.103, 5.386, 4.692], [-6.203, -3.592, 5.266], [-1.546, 4.483, 5.25], [-4.659, -0.896, 5.273], [-6.222, 1.789, 5.267], [-1.552, -0.885, 5.267], [-3.109, 1.788, 5.25], [-4.662, 4.489, 5.25], [-3.116, 1.788, 7.156], [-1.541, 4.479, 7.157], [-4.659, 4.496, 7.157], [-6.192, -3.596, 7.189], [-1.552, -0.873, 7.19], [-6.232, 1.783, 7.19], [-4.658, -0.896, 7.205], [-4.67, 2.698, 7.692], [-3.094, 5.387, 7.692], [-1.553, 2.678, 7.692], [-4.647, -2.689, 7.761], [-6.218, -0.008, 7.762], [-3.111, 0.012, 7.762], [0.0, 0.002, 7.788], [-3.067, 5.394, 9.582], [-4.689, 2.716, 9.582], [-1.561, 2.652, 9.582], [-4.622, -2.691, 9.724], [-6.231, -0.03, 9.726], [-3.124, 0.032, 9.727], [-0.001, 0.0, 9.772], [-4.574, 4.487, 10.224], [-3.153, 1.866, 10.23], [-1.593, 4.407, 10.232], [-1.574, -0.924, 10.288], [-6.179, 1.79, 10.288], [-6.228, -3.554, 10.289], [-4.661, -0.897, 10.322], [-3.106, 3.589, 12.373], [-6.48, -2.419, 12.602], [-2.411, -1.707, 12.611], [-5.066, 1.451, 12.608], [-2.169, 0.991, 13.603], [-5.815, 4.089, 13.6], [-1.308, 5.682, 13.608], [-4.653, -0.895, 14.188], [-3.092, 3.589, 15.35], [-6.202, -5.377, 15.47], [-5.066, 1.501, 15.975], [-6.504, -2.458, 15.981], [-2.37, -1.729, 15.977], [-2.433, 0.97, 17.133], [-4.134, -3.742, 17.152], [-7.373, 0.085, 17.128], [-6.198, -5.387, 18.419], [-3.092, 3.581, 18.341], [-4.648, -0.886, 18.393], [-5.167, 1.816, 19.329], [-6.725, -2.704, 19.305], [-2.043, -1.802, 19.308], [-2.642, 0.854, 20.823], [-4.129, -3.501, 20.821], [-7.169, -0.05, 20.824]]}, "structure_relaxed_in_r2scan": {"lattice_angstrom": [[-1.553, 8.069, 0.0], [-6.212, -5.38, 0.0], [0.031, 3.549, 36.372]], "species": ["Au", "Au", "Au", "Au", "Au", "Y", "Y", "Y", "Y", "N", "N", "N", "N", "N", "N", "N", "Al", "Al", "Al", "Al", "Al", "Al", "Al", "N", "N", "N", "N", "N", "N", "N", "Al", "Al", "Al", "Al", "Al", "Al", "Al", "N", "N", "N", "N", "N", "N", "N", "Al", "Al", "Al", "Al", "Al", "Al", "Al", "N", "N", "N", "N", "N", "N", "N", "Al", "Al", "Al", "Al", "Al", "Al", "Al", "N", "N", "N", "N", "N", "N", "N", "Al", "Al", "Al", "Al", "Al", "Al", "Al", "N", "N", "N", "N", "N", "N", "N", "Al", "Al", "Al", "Al", "Al", "Al", "Al", "N", "N", "N", "N", "N", "N", "N", "Al", "Al", "Al", "Al", "Al", "Al", "Al", "N", "N", "N", "N", "N", "N", "N", "Al", "Al", "Al", "Al", "Al", "Al", "Al", "N", "N", "N", "N", "N", "N", "N", "Al", "Al", "Al", "Al", "Al", "Al", "Al", "Au", "Au", "Au", "Au", "Y", "Y", "Y", "Au", "Au", "Au", "Y", "Y", "Y", "Au", "Au", "Au", "Y", "Y", "Y", "Au", "Au", "Au", "Y", "Y", "Y"], "cartesian_positions_angstrom": [[-3.115, 0.001, -14.176], [-6.216, 3.584, -13.893], [-5.486, -1.642, -14.02], [-3.375, 2.891, -14.04], [-2.055, 6.839, -14.03], [-1.549, 4.479, -12.399], [-4.927, 1.336, -12.13], [-3.352, -2.243, -12.13], [-1.024, 0.911, -12.119], [-3.106, 0.001, -10.444], [-3.116, 5.319, -10.356], [-6.259, 0.038, -10.354], [-1.496, 2.712, -10.351], [-4.69, 2.602, -10.214], [-0.06, 0.071, -10.208], [-4.568, -2.674, -10.212], [-4.685, -0.862, -9.702], [-3.064, 1.798, -9.701], [-1.571, -0.937, -9.702], [-6.14, -3.511, -9.618], [-4.631, 4.386, -9.624], [-6.309, 1.817, -9.622], [-1.554, 4.484, -9.612], [-4.664, -0.871, -7.788], [-3.081, 1.785, -7.787], [-1.572, -0.914, -7.787], [-4.643, 4.463, -7.737], [-6.202, -3.563, -7.733], [-6.236, 1.79, -7.736], [-1.553, 4.483, -7.745], [-3.106, -0.0, -7.182], [-4.64, -2.675, -7.18], [-0.022, 0.008, -7.179], [-4.655, 2.667, -7.18], [-1.55, 2.687, -7.156], [-3.11, 5.378, -7.156], [-6.21, 0.004, -7.156], [-4.652, -2.684, -5.276], [-6.211, -0.004, -5.265], [-3.106, -0.0, -5.281], [-4.657, 2.682, -5.276], [-0.008, 0.002, -5.276], [-1.556, 2.691, -5.265], [-3.103, 5.382, -5.265], [-6.209, -3.584, -4.683], [-1.553, 4.483, -4.673], [-4.656, -0.896, -4.676], [-6.216, 1.794, -4.683], [-1.554, -0.894, -4.676], [-3.107, 1.791, -4.676], [-4.658, 4.479, -4.683], [-6.212, -3.586, -2.781], [-1.553, 4.483, -2.781], [-4.659, -0.897, -2.781], [-6.212, 1.793, -2.781], [-1.553, -0.897, -2.781], [-3.106, 1.793, -2.781], [-4.659, 4.483, -2.781], [-4.659, -2.69, -2.193], [-6.212, 0.0, -2.193], [-3.106, 0.0, -2.193], [-4.659, 2.69, -2.193], [0.0, 0.0, -2.193], [-1.553, 2.69, -2.193], [-3.106, 5.38, -2.193], [-4.659, -2.69, -0.294], [-6.212, 0.0, -0.294], [-3.106, 0.0, -0.294], [-4.659, 2.69, -0.294], [0.0, 0.0, -0.294], [-1.553, 2.69, -0.294], [-3.106, 5.38, -0.294], [-6.212, -3.586, 0.294], [-1.553, 4.483, 0.294], [-4.659, -0.897, 0.294], [-6.212, 1.793, 0.294], [-1.553, -0.897, 0.294], [-3.106, 1.793, 0.294], [-4.659, 4.483, 0.294], [-6.212, -3.586, 2.193], [-1.553, 4.483, 2.193], [-4.659, -0.897, 2.193], [-6.212, 1.793, 2.193], [-1.553, -0.897, 2.193], [-3.106, 1.793, 2.193], [-4.659, 4.483, 2.193], [-4.659, -2.69, 2.781], [-6.212, 0.0, 2.781], [-3.106, 0.0, 2.781], [-4.659, 2.69, 2.781], [0.0, 0.0, 2.781], [-1.553, 2.69, 2.781], [-3.106, 5.38, 2.781], [-4.661, -2.684, 4.678], [-6.207, 0.0, 4.678], [-3.11, -0.003, 4.679], [-4.666, 2.691, 4.68], [-0.0, 0.0, 4.676], [-1.55, 2.686, 4.68], [-3.103, 5.385, 4.681], [-6.204, -3.591, 5.277], [-1.547, 4.483, 5.264], [-4.66, -0.896, 5.287], [-6.221, 1.79, 5.278], [-1.552, -0.886, 5.277], [-3.11, 1.79, 5.262], [-4.661, 4.49, 5.264], [-3.115, 1.79, 7.151], [-1.542, 4.481, 7.155], [-4.66, 4.496, 7.155], [-6.195, -3.597, 7.179], [-1.553, -0.875, 7.179], [-6.23, 1.784, 7.18], [-4.66, -0.896, 7.203], [-4.67, 2.697, 7.723], [-3.095, 5.388, 7.727], [-1.552, 2.68, 7.724], [-4.652, -2.694, 7.788], [-6.22, -0.004, 7.791], [-3.107, 0.013, 7.782], [-0.001, 0.0, 7.814], [-3.068, 5.396, 9.597], [-4.69, 2.716, 9.592], [-1.557, 2.656, 9.593], [-4.634, -2.697, 9.723], [-6.225, -0.021, 9.728], [-3.119, 0.032, 9.71], [-0.003, -0.004, 9.754], [-4.578, 4.49, 10.262], [-3.149, 1.862, 10.256], [-1.586, 4.415, 10.272], [-1.573, -0.922, 10.329], [-6.18, 1.801, 10.334], [-6.236, -3.565, 10.33], [-4.652, -0.897, 10.299], [-3.094, 3.573, 12.346], [-6.478, -2.42, 12.651], [-2.403, -1.728, 12.653], [-5.05, 1.437, 12.655], [-2.159, 0.974, 13.529], [-5.806, 4.084, 13.531], [-1.286, 5.66, 13.615], [-4.668, -0.888, 14.261], [-3.035, 3.666, 15.274], [-6.223, -5.434, 15.438], [-4.939, 1.627, 16.032], [-6.485, -2.632, 16.032], [-2.477, -1.699, 16.059], [-2.554, 0.864, 17.69], [-4.129, -3.613, 17.681], [-7.299, 0.052, 16.811], [-6.154, -5.588, 18.414], [-2.92, 3.702, 18.307], [-4.871, -0.846, 18.52], [-5.052, 1.906, 19.343], [-6.724, -2.865, 19.368], [-2.169, -1.788, 19.345], [-2.659, 0.84, 20.866], [-4.119, -3.563, 20.855], [-7.166, -0.067, 20.95]]}}], "notes_on_the_results": {"notes": ["the search could add or remove atoms at the chemical potentials given, as if from a reservoir, and the interface energy includes what that gained; had the two crystals been their only source, with pure elements left over, the same cells would give 1.22 J/m², or less if those elements reacted in turn"]}, "run_times": ["structure search with the learned potential PET-MAD, 3 runs (68 to 160 atoms): 315 to 703 s each on 16 vCPUs (AMD EPYC, Intel Xeon).", "r²SCAN relaxation in our DFT code, 2 runs (114 to 160 atoms): 142 to 262 s each on 16 vCPUs (AMD EPYC).", "r²SCAN single point in our DFT code (114 atoms): 316 s on 16 vCPUs (Intel Xeon).", "r²SCAN single point in our DFT code (160 atoms): 141 s on 16 vCPUs (AMD EPYC)."]}